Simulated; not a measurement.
{"material": "Cu(001) on BaO-ended BaZrO₃(001) (cubic perovskite structure)", "family": "metal films on oxides and halides", "design": {"metal": "Cu(001)", "substrate": "BaZrO3(001):BaO"}, "interface": "Cu(001) on BaO-ended BaZrO₃(001) (cubic perovskite structure)", "metal_structure": "fcc", "model": "A clean film on a clean face, at 0 K. It is strained to a common cell with at least six of its atoms to a layer, and never to a smaller one or a multiple of that, even where the two lattices match, so it usually meets the face at many different sites. The work of adhesion is the work to part them, or twice the metal's surface energy if that is less. The contact angle follows from it by the Young–Dupré equation.", "method": "r²SCAN+rVV10 with PAW at 450 eV, in the DFT code. The learned potential PET-MAD searched for the face's reconstruction and the film's placing, and DFT relaxed the lowest that it found, with the ceramic's lower half held and the film's outer layers rigid. There is no dipole correction. Each material's crystal and surface energy, and an insulator's band edges, were calculated once beforehand, and aren't among this design's timed runs.", "check_against_measurements": {"summary": "The work of adhesion was compared with published wetting, mostly read at second hand (Harding 1970, Ogino 1973, Li 1992, Gladkikh 2015, and others). Nearly all is of liquid drops, whose works were divided by 0.78, the median ratio of the liquids' measured tensions to the calculated surface energies. On 46 pairs, changes were 0.73 J/m² off, against 0.84 for predicting none, but changes of substrate alone were no better than predicting none, and Fe, Co and Ni on silica came out about 1 J/m² too low. So the least change is supported only for a change of metal. A single contact angle, fitted to all pairs, does better, at 0.60. Pairs that reacted in the laboratory were left out, though some are allowed here, such as Ti on MgO. The angle was not scored, and the height and the barrier are unchecked. Three pairs that were found later, on Y₂O₃ and BaTiO₃, were missed by 0.4 to 0.6 J/m², and leave those figures nearly as they are. Only 16 of the listed crystals were compared, so the rest are unchecked, as are films of Sb, Bi and compounds.", "properties": {"work of adhesion": {"bar": "missed, with an error in a change of 0.73 J/m² where at most 0.45 was allowed, and 73% of signs right where 80% were needed", "least_change_taken_as_resolved": "0.8 J/m²"}}, "failed": {"a work of adhesion's change between two substrates": "an error in a change of 0.68 J/m², against a bar of 0.45 and 0.60 for predicting no change"}}, "known_limit": "The work to part is the strained film's, while the metal's surface energy is the unstrained one. The contact angle, the cap on the work of adhesion and any interface energy therefore mix the two, and may be biased where the strain changes the film's area by over 5%, as it does in this cell. The size of that bias wasn't calculated.", "caution": "Some of these results are doubtful; see the notes after them.", "work_of_adhesion_J_per_m2": 0.84, "work_to_part_J_per_m2": 0.84, "work_to_part_before_sides_relax_J_per_m2": 1.67, "work_to_part_by_PET_MAD_J_per_m2": 0.59, "given_back_as_sides_relax_J_per_m2": {"film": 0.79, "ceramic": 0.04}, "contact_angle_degrees": 126, "metal_surface_energy_J_per_m2": 2.02, "ceramic_surface_energy_mean_of_both_faces_J_per_m2": 1.36, "first_layer_above_highest_ceramic_atom_angstrom": 2.44, "first_layer_to_nearest_ceramic_atom": {"Cu–Ba": {"least_angstrom": 3.06, "mean_angstrom": 3.34, "film_atoms": 13, "film_atoms_near_the_least": 8, "near_means_within_angstrom": 0.35}, "Cu–O": {"least_angstrom": 1.91, "mean_angstrom": 2.97, "film_atoms": 13, "film_atoms_near_the_least": 5, "near_means_within_angstrom": 0.35}, "Cu–Zr": {"least_angstrom": 3.96, "mean_angstrom": 4.84, "film_atoms": 13, "film_atoms_near_the_least": 5, "near_means_within_angstrom": 0.35}}, "in_the_top_angstrom_of_a_cell_of_the_bare_face": "1 O and 1 Ba", "area_angstrom2": 87.9, "film_principal_strains": [0.0328, 0.0328], "angle_as_laid_between_film_shortest_in_plane_bond_and_face_shortest_repeat_degrees": 29.7, "k_mesh": [3, 3, 1], "electron_barrier_with_HSE06_edges_eV": 1.4, "ceramic_HSE06_gap_on_its_mesh_eV": 4.71, "barrier_range_over_the_middle_atoms_eV": 0.73, "barrier_definition": "The bulk's HSE06 conduction edge, lined up on the electrostatic potential at the slab's middle atoms, less the slab's r²SCAN+rVV10 Fermi level. The range is the span of those atoms' line-ups. That span is between single sites of a thin, relaxed slab, and isn't the mean's error. In 173 test designs the innermost atoms alone moved the mean by at most about 0.25 eV.", "bulk_HSE06_and_r2SCAN_edges_seconds_on_16_CPUs": 10, "structure_relaxed_by_PET_MAD": {"cell_angstrom": [[4.193, 8.387, 0.0], [-8.387, 4.193, 0.0], [0.0, 0.0, 25.077]], "elements": ["Ba", "Ba", "Ba", "Ba", "Ba", "O", "O", "O", "O", "O", "Zr", "Zr", "Zr", "Zr", "Zr", "O", "O", "O", "O", "O", "O", "O", "O", "O", "O", "Ba", "Ba", "Ba", "Ba", "Ba", "O", "O", "O", "O", "O", "Zr", "Zr", "Zr", "Zr", "Zr", "O", "O", "O", "O", "O", "O", "O", "O", "O", "O", "Cu", "Cu", "Cu", "Cu", "Cu", "Cu", "Cu", "Cu", "Cu", "Cu", "Cu", "Cu", "Cu", "Cu", "Cu", "Cu", "Cu", "Cu", "Cu", "Cu", "Cu", "Cu", "Cu", "Cu", "Cu", "Cu", "Cu", "Cu", "Cu", "Cu", "Cu", "Cu", "Cu", "Cu", "Cu", "Cu", "Cu", "Cu", "Cu", "Cu", "Cu", "Cu", "Cu", "Cu", "Cu", "Cu", "Cu", "Cu", "Cu", "Cu", "Cu", "Cu"], "positions_angstrom": [[-4.204, 4.192, 11.575], [-4.192, 8.394, 11.572], [0.002, -0.003, 11.577], [-0.002, 4.192, 11.609], [-0.007, 8.398, 11.574], [-2.174, 1.931, 11.703], [-2.268, 6.372, 11.703], [-2.092, 10.485, 11.742], [-6.13, 6.221, 11.701], [2.177, 6.458, 11.703], [-2.104, 2.085, 9.635], [-2.113, 6.298, 9.635], [-2.098, 10.486, 9.658], [-6.278, 6.287, 9.632], [2.1, 6.307, 9.635], [-4.196, 2.107, 9.613], [-4.195, 6.291, 9.541], [-4.192, 10.47, 9.617], [0.004, 2.11, 9.692], [-0.007, 6.278, 9.696], [-2.089, 4.189, 9.697], [-2.087, 8.39, 9.615], [-6.304, 4.193, 9.62], [2.083, 4.2, 9.692], [2.094, 8.388, 9.539], [-4.193, 4.193, 7.491], [-4.193, 8.387, 7.491], [0.0, 0.0, 7.491], [0.0, 4.193, 7.491], [0.0, 8.387, 7.491], [-2.097, 2.097, 7.491], [-2.097, 6.29, 7.491], [-2.097, 10.483, 7.491], [-6.29, 6.29, 7.491], [2.097, 6.29, 7.491], [-2.096, 2.097, 5.516], [-2.096, 6.29, 5.516], [-2.096, 10.483, 5.516], [-6.29, 6.29, 5.516], [2.097, 6.29, 5.516], [-0.0, 10.483, 5.502], [-4.194, 6.29, 5.502], [-4.194, 10.483, 5.502], [-0.0, 2.097, 5.502], [-0.0, 6.29, 5.502], [-2.097, 4.193, 5.5], [-2.097, 8.386, 5.5], [-6.29, 4.193, 5.5], [2.096, 4.193, 5.5], [2.096, 8.386, 5.5], [-6.178, 6.055, 13.628], [-6.6, 8.217, 14.492], [-0.179, 2.41, 14.487], [-1.785, 4.382, 14.486], [-2.22, 6.548, 13.635], [-4.267, 9.232, 14.518], [-6.04, 10.615, 13.634], [0.184, 5.991, 14.487], [-0.829, 8.322, 14.516], [-2.094, 10.488, 13.853], [-7.54, 4.274, 14.516], [1.841, 10.359, 13.64], [-4.116, 3.367, 14.52], [-5.807, 3.862, 16.085], [-6.889, 6.134, 16.038], [-0.996, 0.593, 15.994], [-2.26, 2.713, 16.042], [-3.606, 5.209, 15.998], [-4.771, 7.39, 15.994], [-6.119, 9.888, 16.042], [0.001, 4.204, 16.163], [-1.489, 6.468, 16.037], [-2.569, 8.74, 16.078], [-3.846, 10.97, 16.08], [1.014, 7.815, 15.992], [-0.337, 10.015, 16.08], [-5.318, 5.656, 17.796], [-6.608, 7.914, 17.796], [-0.479, 2.43, 17.796], [-1.769, 4.688, 17.796], [-3.06, 6.946, 17.796], [-4.35, 9.204, 17.796], [-5.64, 11.462, 17.796], [0.489, 5.978, 17.796], [-0.802, 8.236, 17.796], [-2.092, 10.494, 17.796], [-7.575, 4.366, 17.796], [1.456, 9.526, 17.796], [-4.027, 3.398, 17.796], [-5.801, 3.882, 19.577], [-7.092, 6.14, 19.577], [-0.963, 0.656, 19.577], [-2.253, 2.914, 19.577], [-3.543, 5.172, 19.577], [-4.834, 7.43, 19.577], [-6.124, 9.688, 19.577], [0.005, 4.204, 19.577], [-1.286, 6.462, 19.577], [-2.576, 8.72, 19.577], [-3.866, 10.978, 19.577], [0.972, 7.752, 19.577], [-0.318, 10.01, 19.577]]}, "structure_relaxed_by_DFT": {"cell_angstrom": [[4.193, 8.387, 0.0], [-8.387, 4.193, 0.0], [0.0, 0.0, 25.077]], "elements": ["Ba", "Ba", "Ba", "Ba", "Ba", "O", "O", "O", "O", "O", "Zr", "Zr", "Zr", "Zr", "Zr", "O", "O", "O", "O", "O", "O", "O", "O", "O", "O", "Ba", "Ba", "Ba", "Ba", "Ba", "O", "O", "O", "O", "O", "Zr", "Zr", "Zr", "Zr", "Zr", "O", "O", "O", "O", "O", "O", "O", "O", "O", "O", "Cu", "Cu", "Cu", "Cu", "Cu", "Cu", "Cu", "Cu", "Cu", "Cu", "Cu", "Cu", "Cu", "Cu", "Cu", "Cu", "Cu", "Cu", "Cu", "Cu", "Cu", "Cu", "Cu", "Cu", "Cu", "Cu", "Cu", "Cu", "Cu", "Cu", "Cu", "Cu", "Cu", "Cu", "Cu", "Cu", "Cu", "Cu", "Cu", "Cu", "Cu", "Cu", "Cu", "Cu", "Cu", "Cu", "Cu", "Cu", "Cu", "Cu", "Cu", "Cu"], "positions_angstrom": [[-4.215, 4.202, 11.577], [-4.175, 8.38, 11.576], [-0.009, -0.019, 11.577], [-0.002, 4.195, 11.603], [0.007, 8.408, 11.576], [-2.17, 1.927, 11.684], [-2.268, 6.364, 11.682], [-2.095, 10.485, 11.733], [-6.119, 6.22, 11.683], [2.17, 6.463, 11.684], [-2.103, 2.086, 9.623], [-2.109, 6.296, 9.623], [-2.097, 10.484, 9.662], [-6.279, 6.286, 9.623], [2.101, 6.303, 9.623], [-4.194, 2.116, 9.607], [-4.194, 6.291, 9.527], [-4.193, 10.463, 9.609], [0.004, 2.111, 9.681], [-0.005, 6.277, 9.681], [-2.084, 4.189, 9.681], [-2.078, 8.388, 9.608], [-6.31, 4.193, 9.609], [2.083, 4.199, 9.68], [2.096, 8.387, 9.527], [-4.193, 4.193, 7.491], [-4.193, 8.387, 7.491], [0.0, 0.0, 7.491], [0.0, 4.193, 7.491], [0.0, 8.387, 7.491], [-2.097, 2.097, 7.491], [-2.097, 6.29, 7.491], [-2.097, 10.483, 7.491], [-6.29, 6.29, 7.491], [2.097, 6.29, 7.491], [-2.096, 2.097, 5.516], [-2.096, 6.29, 5.516], [-2.096, 10.483, 5.516], [-6.29, 6.29, 5.516], [2.097, 6.29, 5.516], [-0.0, 10.483, 5.502], [-4.194, 6.29, 5.502], [-4.194, 10.483, 5.502], [-0.0, 2.097, 5.502], [-0.0, 6.29, 5.502], [-2.097, 4.193, 5.5], [-2.097, 8.386, 5.5], [-6.29, 4.193, 5.5], [2.096, 4.193, 5.5], [2.096, 8.386, 5.5], [-6.302, 6.065, 13.579], [-6.601, 8.204, 14.497], [-0.188, 2.413, 14.495], [-1.785, 4.384, 14.494], [-2.084, 6.522, 13.577], [-4.272, 9.219, 14.52], [-6.06, 10.481, 13.581], [0.188, 5.984, 14.495], [-0.824, 8.314, 14.52], [-2.096, 10.487, 13.898], [-7.558, 4.275, 14.519], [1.864, 10.492, 13.581], [-4.116, 3.375, 14.521], [-5.814, 3.851, 16.061], [-6.892, 6.128, 16.018], [-0.997, 0.592, 16.004], [-2.264, 2.707, 16.02], [-3.606, 5.199, 16.005], [-4.778, 7.396, 16.006], [-6.121, 9.886, 16.019], [0.0, 4.2, 16.151], [-1.493, 6.464, 16.018], [-2.57, 8.743, 16.059], [-3.843, 10.965, 16.06], [1.001, 7.807, 16.004], [-0.348, 10.014, 16.059], [-5.32, 5.652, 17.765], [-6.611, 7.91, 17.765], [-0.482, 2.427, 17.765], [-1.772, 4.685, 17.765], [-3.062, 6.942, 17.765], [-4.353, 9.2, 17.765], [-5.643, 11.458, 17.765], [0.486, 5.975, 17.765], [-0.805, 8.233, 17.765], [-2.095, 10.491, 17.765], [-7.578, 4.362, 17.765], [1.453, 9.523, 17.765], [-4.03, 3.394, 17.765], [-5.804, 3.878, 19.546], [-7.094, 6.136, 19.546], [-0.966, 0.652, 19.546], [-2.256, 2.91, 19.546], [-3.546, 5.168, 19.546], [-4.837, 7.426, 19.546], [-6.127, 9.684, 19.546], [0.002, 4.201, 19.546], [-1.288, 6.459, 19.546], [-2.579, 8.716, 19.546], [-3.869, 10.974, 19.546], [0.97, 7.749, 19.546], [-0.321, 10.007, 19.546]]}, "notes_on_the_results": {"warnings": ["The first layer's atoms have moved sideways against one another by 0.6 Å in rms, so that layer has turned or rearranged under the rest of the film, and the results are for that structure. In PET-MAD this placing takes 0.59 J/m² to part, against a median of 0.53 for all 16."]}, "run_times": ["search of a film's placings with PET-MAD (102 atoms): 152 s on 16 vCPUs (AMD EPYC).", "r²SCAN+rVV10 relaxation of a slab, 5 runs (50 to 102 atoms): 31 to 1,208 s each on 16 vCPUs (AMD EPYC).", "r²SCAN+rVV10 levels of a slab (102 atoms): 125 s on 16 vCPUs (AMD EPYC)."]}